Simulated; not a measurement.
{"formula": "NaBe2GaF8", "space_group": "C2/m", "property": "effective masses", "method": {"name": "r²SCAN without spin–orbit coupling or phonons, as the bare bands' conductivity masses, averaged over each edge's carriers at 300 K", "program": "The DFT code and BoltzTraP2 26.3.1", "known_error": "We have no test on bands as narrow as its holes', whose masses depend strongly on the functional, and whose real carriers often hop as small polarons, while in our tests the electrons' masses of 12 semiconductors were 8% off HSE06's."}, "notes": ["A carrier's mass is the harmonic mean over directions.", "The distance to the next band is the least at one k-point, among the states within 0.1 eV of the edge.", "Values are capped at 50 mₑ. A heavier mass is only rough, and the interpolation's noise can make it far too light.", "Coordinates of k are in the reciprocal axes of the conventional cell.", "The remaining notes are on the crystal's structure and ground state.", "The gap of a halide in r²SCAN is typically 25 to 35% too narrow, by our tests."], "structure": {"cell": {"a": 7.773, "b": 5.231, "c": 6.933, "beta": 89.36}, "sites": [["Na", "2a", 0, 0, 0], ["Be", "4i", 0.3608, 0, 0.2763], ["Ga", "2c", 0, 0, 0.5], ["F", "4i", 0.2372, 0, 0.4576], ["F", "4i", 0.2776, 0, 0.0878], ["F", "8j", 0.0228, 0.2519, 0.6963]], "relaxed_in": "r²SCAN", "starting_structure": "a calculated one from the Alexandria database"}, "values": {"electron_mass_mₑ": 0.75, "electron_masses_by_direction_mₑ": {"along b": 0.67, "at 4° from the normal to the bc plane": 0.73, "at 4° from c": 0.87}, "electron_density_of_states_mass_mₑ": 0.74, "effective_density_of_conduction_states_at_300_K_per_cm3": 1.6e+19, "conduction_bottom_at": "Γ", "distance_to_the_next_conduction_band_eV": 3.08, "hole_mass_mₑ": 7.3, "hole_masses_by_direction_mₑ": {"along b": 3.0, "at 16° from [101]": 14, "at 10° from [10−1]": "over 50"}, "hole_density_of_states_mass_mₑ": 12, "effective_density_of_valence_states_at_300_K_per_cm3": 1e+21, "valence_top_at": "zone-boundary point k = (0, 0, 0.5)", "distance_to_the_next_valence_band_eV": 0.34}, "ground_state": {"method": "r²SCAN", "program": "dft", "energy_above_hull_meV_per_atom": 39, "magnetic_order": "none"}, "notes_on_the_results": {"notes": ["Holes, whose edge lies at the zone-boundary point k = (0, 0, 0.5): 2.97 mₑ along b, 14.5 at 16° from [101] and 250 at 10° from [10−1], with a harmonic mean of 7.32. Their density-of-states mass, with all bands and valleys, is 12.0 mₑ. At the edge's own wavevector, the next band lies 0.62 eV lower. Among the states within 0.1 eV of the edge, that vertical distance falls to about 0.34 eV."]}, "run_times": {"this_property": ["r²SCAN single point with band energies (12 atoms, 60 k-points, bands at 105 k-points): 13 s on 4 vCPUs (Intel Xeon).", "r²SCAN single point with band energies, 4 runs (12 atoms, 60 k-points): from 6 s to 13 s (both of those: bands at 320 k-points) on 16 vCPUs (Intel Xeon), summing to 39 s.", "BoltzTraP2, band interpolation and Boltzmann transport (12 atoms, 3 bands, 498 irreducible k-points): 6 s on 4 vCPUs (AMD EPYC).", "Together these used 12 vCPU-minutes."]}}